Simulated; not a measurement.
{"formula": "Co8RuS8", "space_group": "Fm-3m", "property": "electric field gradients and quadrupole couplings", "method": {"name": "r²SCAN", "program": "dft", "known_error": "In our tests on 74 crystals, none a known magnet or with a U, 83 quadrupole couplings lay typically 10% from the measured ones, but small ones can be far off, and in four salts with nearly degenerate d orbitals Fe's Mössbauer splittings were mostly 1.6 to 3 times too large."}, "notes": ["The gradients are for atoms at rest. Vzz is the tensor's principal value of largest size. A coupling is the size of eQVzz/h, for the isotope's tabulated quadrupole moment Q (Stone, IAEA, INDC(NDS)-0833, 2021). A site's number counts its element's sites in the structure's order.", "The remaining notes are on the crystal's structure and ground state.", "r²SCAN puts the magnetic metals Cr, Fe and Co too low in energy beside many of their compounds, so this crystal's energy above the hull may be too high."], "caution": "Some of these results are doubtful; see the notes after them.", "values": {"sites": {"Co": {"Vzz_1e21_V_per_m2": -0.64, "asymmetry": 0.65, "Vzz_axis": "along ⟨111⟩ (towards a neighbouring S)", "isotope": "59Co", "quadrupole_coupling_size_MHz": 6.54, "highest_NQR_line_MHz": 1.34}, "Ru": {"Vzz_1e21_V_per_m2": -0.54, "asymmetry": 0.46, "isotope": "101Ru", "quadrupole_coupling_size_MHz": 6.0, "highest_NQR_line_MHz": 1.73}, "S1": {"Vzz_1e21_V_per_m2": -1.07, "asymmetry": 0.68, "isotope": "33S", "quadrupole_coupling_size_MHz": 1.79, "highest_NQR_line_MHz": 0.962}, "S2": {"Vzz_1e21_V_per_m2": -1.3, "asymmetry": 0.12, "isotope": "33S", "quadrupole_coupling_size_MHz": 2.19, "highest_NQR_line_MHz": 1.1}}}, "structure": {"cell": {"a": 9.826}, "sites": [["Co", "32f", 0.3748, 0.3748, 0.3748], ["Ru", "4a", 0, 0, 0], ["S", "8c", 0.25, 0.25, 0.25], ["S", "24e", 0.2403, 0, 0]], "relaxed_in": "r²SCAN", "starting_structure": "a calculated one from the Materials Project"}, "ground_state": {"method": "r²SCAN", "program": "dft", "energy_above_hull_meV_per_atom": 17, "magnetic_order": "antiferromagnetic"}, "notes_on_the_results": {"notes": ["At Co, a coarser mesh of k-points changes the gradient by 7%.", "By Löwdin's projections, Co's d orbitals hold 7.94 electrons, and dxy + dx²−y² − (dxz + dyz)/2 − dz² is −0.02, with z along the axis of Vzz. These counts move charge from anions to cations, so they compare only between sites with like neighbours, and to about 0.03 electron. A positive imbalance makes Vzz more positive, but uneven p orbitals, which aren't counted, often outweigh it.", "At Ru, S1 and S2, a coarser mesh of k-points may change the gradient by up to a quarter, or by 0.04 × 10²¹ V/m² where it is small.", "The gradients are those of the magnetic state, whose order, uneven filling of the orbitals or slight distortion can give a site a gradient or an asymmetry that the structure's symmetry forbids. Where it makes a site's atoms differ, the largest is given. Vzz runs from −1.30 to +0.65 at S2. An NQR line leaves out the hyperfine field of that order, which would split it.", "The remaining notes are on the crystal's structure and ground state.", "DFT often gives a metal weak moments that the real one lacks, so this one's may not be real.", "In its magnetic order, a distortion strains the crystal by up to 0.3%, which is averaged out in the structure that is given."]}, "run_times": {"this_property": ["r²SCAN single point with electric field gradients, 2 runs (34 atoms, spin-polarised): 31 s (108 k-points) and 75 s (216 k-points) on 16 vCPUs (AMD EPYC).", "r²SCAN single point (34 atoms, 216 k-points, spin-polarised): 89 s on 16 vCPUs (AMD EPYC).", "Together these used 52 vCPU-minutes."]}}